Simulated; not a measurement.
{"formula": "LiSnSbCl6", "space_group": "P312", "property": "spin–orbit splittings at the band edges", "method": {"name": "r²SCAN with spin–orbit coupling", "program": "dft", "known_error": "In our tests on 11 semiconductors with no atom heavier than tellurium, r²SCAN's split-off energies were typically 5% under the measured ones (in Carrier and Wei, arXiv:cond-mat/0403409), while its gaps are usually too narrow, and its spin splittings have had only one test against measurement (Sakano et al., arXiv:1205.3005)."}, "notes": ["The bands, and so the gap, were made self-consistent with spin–orbit coupling, with no atom moved.", "Coordinates of k are in the reciprocal axes of the conventional cell.", "The remaining notes are on the crystal's structure and ground state.", "The gap of a halide in r²SCAN+rVV10 is typically 25 to 35% too narrow, by our tests.", "With spin–orbit coupling a gap in r²SCAN+rVV10 is usually too narrow, so it needn't be nearer the real one than the gap without."], "structure": {"cell": {"a": 6.624, "c": 6.169}, "sites": [["Li", "1a", 0, 0, 0], ["Sn", "1d", "1/3", "2/3", 0.5], ["Sb", "1e", "2/3", "1/3", 0], ["Cl", "6l", 0.3223, 0.0145, 0.2407]], "relaxed_in": "r²SCAN+rVV10", "starting_structure": "a calculated one from the Alexandria database"}, "values": {"r²SCAN_gap_without_the_coupling_eV": 2.35, "r²SCAN_gap_with_the_coupling_eV": 2.09, "valence_top_at": "Γ", "conduction_bottom_at": "near k = (0, 0, 0.46)", "valence_spin_splitting_meV": 0, "valence_spin_splitting_coefficient_α_eV_Å": 0.09, "conduction_spin_splitting_meV": 65, "conduction_spin_splitting_coefficient_α_eV_Å": 0.77}, "ground_state": {"method": "r²SCAN+rVV10", "program": "dft", "energy_above_hull_meV_per_atom": 53, "magnetic_order": "none"}, "notes_on_the_results": {"notes": ["Without the coupling, neither edge is a threefold level that lies clear of the other bands, so no split-off energy is given.", "Spins at the valence edge: the band's two branches lie within 1 meV of each other. Near Γ they part by 2αk, with a linear coefficient α of 0.09 eV Å along [0 0 1] and under 0.05 across it. The spins point towards the point or away from it, in a radial pattern, one way where k lies along [0 0 1] and the other way where it lies across that. Their component along any one axis makes up at most 62% of their squared length, with each direction of k weighted by its splitting squared. Rashba's pattern makes up 0% of the spins' squared length, with the same weights.", "Spins at the conduction edge: the band's two branches lie 65 meV apart. The edge lies 0.042 Å⁻¹ from A, where time reversal makes them meet, and 16 meV lower than the band there. Near A they part by 2αk, with a linear coefficient α of 0.77 eV Å along [0 0 1] and 0.25 across it. The spins keep mostly to one axis, along [0 0 1]. Their component along it makes up 100% of their squared length, with each direction of k weighted by its splitting squared. But the spin–orbit field that splits the branches keeps less to one axis than the spins do, since they follow it more fully along some axes than along others. The field's share, which is the largest α² over the sum of α² along α's three principal axes, is 83%, and counts as the overall share. Rashba's pattern makes up 0% of the spins' squared length, with the same weights."]}, "run_times": {"this_property": ["r²SCAN single point, 2 runs (9 atoms): 12 s (4×4×4 k-mesh) and 15 s (192 k-points) on 4 vCPUs (Intel Xeon).", "r²SCAN single point with band energies, 3 runs (9 atoms, 4×4×4 k-mesh): from 16 s (bands at 18 k-points) to 28 s (bands at 62 k-points) on 4 vCPUs (Intel Xeon), summing to 63 s.", "r²SCAN+SOC single point with band energies (9 atoms, 4×4×4 k-mesh, with a search for the band edges over many further k-points): 19 s on 16 vCPUs (Intel Xeon).", "Together these used 11 vCPU-minutes."]}}